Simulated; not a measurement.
{"formula": "BaSeO4", "space_group": "I4_1/a", "property": "phonon spectrum", "method": {"name": "harmonic phonons by finite displacements in r²SCAN", "program": "The DFT code for the forces and phonopy 4.13 for the interpolation, with our own scripts for the force constants and sums", "known_error": "In our tests of r²SCAN on insulators without moments, the highest optical frequency at Γ, without any longitudinal shift, was typically 1.3% from the measured one (91 crystals) and the entropy at 298 K 1.2% (62), with nine in ten within about 6 and 4%, but one soft polar mode was 30% too low."}, "notes": ["The force constants are from frozen waves at 4 distinct wavevectors, on a superlattice that is at least 10 Å across.", "The LO–TO splitting is from Born charges and ε∞ found by perturbation theory with r²SCAN.", "The optical frequencies at Γ are without the shift of the longitudinal modes.", "The sums over the modes are given whether or not the crystal survives to each temperature, and leave out anharmonicity and thermal expansion.", "An instability between the calculated wavevectors could be missed, as could a weak one to a uniform strain.", "The Debye temperature is that of a Debye spectrum with the same mean frequency, and can lie far from the usual one, which rests on the sound waves.", "The dispersion's lines are in the reciprocal axes of the conventional cell, and run from Γ up to the wave that doubles the primitive cell. A point with * is interpolated, which is least sure for the lowest branches, and can make a real mode imaginary. At ζ = 0 the longitudinal modes have their shift for that direction.", "Wavevectors q are in the reciprocal axes of the conventional cell.", "The remaining notes are on the crystal's structure and ground state.", "The gap in r²SCAN is typically 20 to 30% too narrow, by our tests."], "values": {"has_imaginary_modes": false, "highest_frequency_cm-1": 926, "optical_frequencies_at_gamma_cm-1": [55, 55, 79, 79, 88, 100, 100, 112, 125, 140, 152, 152, 180, 180, 183, 330, 336, 340, 365, 398, 398, 404, 417, 417, 427, 845, 845, 848, 854, 856, 858, 858, 872], "highest_longitudinal_frequency_at_gamma_cm-1": 926, "frequencies_at_zone_boundary_cm-1": {"q = (0, 0, 1)": [46, 46, 54, 54, 79, 79, 84, 84, 101, 101, 135, 135, 146, 146, 149, 149, 183, 183, 335, 335, 358, 358, 396, 396, 420, 420, 429, 429, 844, 844, 854, 854, 860, 860, 896, 896], "q = (1/2, 1/2, 0)": [52, 52, 63, 63, 94, 94, 99, 99, 121, 121, 131, 131, 133, 133, 173, 173, 176, 176, 330, 330, 335, 335, 399, 399, 421, 421, 430, 430, 845, 845, 851, 851, 873, 873, 885, 885], "q = (1/2, 0, 1/2)": [52, 60, 65, 67, 85, 87, 93, 107, 111, 112, 128, 128, 143, 155, 166, 168, 178, 189, 325, 326, 342, 344, 398, 399, 410, 420, 434, 438, 846, 848, 852, 856, 858, 861, 866, 922]}, "dispersion_cm-1": {"(ζ, 0, 0)": {"ζ = 0": [0, 0, 0, 55, 55, 79, 88, 100, 100, 108, 111, 125, 140, 152, 180, 180, 183, 191, 330, 336, 340, 365, 398, 404, 417, 417, 427, 431, 845, 845, 848, 854, 856, 858, 872, 926], "ζ = 1/2*": [50, 58, 71, 72, 80, 86, 95, 105, 111, 113, 125, 127, 148, 156, 160, 172, 178, 189, 325, 326, 343, 344, 397, 399, 411, 420, 434, 437, 846, 848, 853, 856, 860, 861, 865, 922], "ζ = 1": [46, 46, 54, 54, 79, 79, 84, 84, 101, 101, 135, 135, 146, 146, 149, 149, 183, 183, 335, 335, 358, 358, 396, 396, 420, 420, 429, 429, 844, 844, 854, 854, 860, 860, 896, 896]}, "(ζ, ζ, 0)": {"ζ = 0": [0, 0, 0, 55, 55, 79, 88, 100, 100, 108, 111, 125, 140, 152, 180, 180, 183, 191, 330, 336, 340, 365, 398, 404, 417, 417, 427, 431, 845, 845, 848, 854, 856, 858, 872, 926], "ζ = 1/4*": [38, 51, 67, 71, 80, 83, 92, 106, 109, 111, 118, 131, 152, 158, 165, 166, 175, 187, 327, 334, 337, 344, 396, 400, 420, 425, 425, 432, 839, 851, 853, 857, 859, 864, 871, 915], "ζ = 1/2": [52, 52, 63, 63, 94, 94, 99, 99, 121, 121, 131, 131, 133, 133, 173, 173, 176, 176, 330, 330, 335, 335, 399, 399, 421, 421, 430, 430, 845, 845, 851, 851, 873, 873, 885, 885]}, "(0, 0, ζ)": {"ζ = 0": [0, 0, 0, 55, 55, 79, 79, 88, 100, 100, 111, 140, 152, 152, 173, 180, 180, 183, 330, 340, 344, 365, 398, 398, 417, 417, 427, 434, 845, 845, 854, 856, 858, 858, 872, 912], "ζ = 1/2*": [31, 31, 54, 54, 55, 78, 78, 94, 94, 105, 122, 130, 148, 148, 163, 173, 182, 182, 331, 338, 349, 364, 397, 397, 418, 418, 427, 433, 844, 844, 854, 855, 859, 859, 880, 908], "ζ = 1": [46, 46, 54, 54, 79, 79, 84, 84, 101, 101, 135, 135, 146, 146, 149, 149, 183, 183, 335, 335, 358, 358, 396, 396, 420, 420, 429, 429, 844, 844, 854, 854, 860, 860, 896, 896]}}, "density_of_states": {"bin_width_cm-1": 50, "percent_of_modes": [3, 17, 17, 13, 0, 0, 10, 6, 12, 0, 0, 0, 0, 0, 0, 0, 5, 15, 2]}, "mean_frequency_cm-1": 356, "mean_frequency_by_element_cm-1": {"Ba": 94, "Se": 336, "O": 426}, "debye_temperature_of_the_mean_frequency_K": 682, "widest_gap_cm-1": 399, "branch_groups": [{"branches": 18, "range_cm-1": [0, 191], "kinetic_energy_percent": {"O": 48, "Ba": 33, "Se": 19}}, {"branches": 4, "range_cm-1": [323, 365], "kinetic_energy_percent": {"O": 96}}, {"branches": 6, "range_cm-1": [393, 439], "kinetic_energy_percent": {"O": 80, "Se": 19}}, {"branches": 8, "range_cm-1": [838, 926], "kinetic_energy_percent": {"O": 84, "Se": 16}}], "zero_point_energy_meV_per_atom": 66.2, "vibrational_free_energy_meV_per_atom": {"50 K": 66, "100 K": 62, "200 K": 48, "298 K": 26, "600 K": -78, "1000 K": -270}, "vibrational_entropy_J_per_K_mol_atoms": {"50 K": 3.3, "100 K": 9.0, "200 K": 18.3, "298 K": 25.2, "600 K": 39.9, "1000 K": 51.9}, "isochoric_heat_capacity_J_per_K_mol_atoms": {"50 K": 5.8, "100 K": 10.8, "200 K": 16.0, "298 K": 18.9, "600 K": 22.8, "1000 K": 24.1}, "isochoric_specific_heat_at_298_K_J_per_g_K": 0.405, "mean_on_site_force_constant_N_per_m": {"Ba": 89, "Se": 951, "O": 253}, "rms_displacement_along_one_axis_at_298_K_Å": {"Ba": 0.112, "Se": 0.099, "O": 0.141}, "rms_displacement_along_one_axis_at_0_K_Å": {"Ba": 0.04, "Se": 0.039, "O": 0.069}, "rms_displacement_by_axis_at_298_K_Å": {"Ba": {"c": 0.095, "perpendicular to c": 0.119}, "Se": {"c": 0.098, "perpendicular to c": 0.1}, "O": {"c": 0.136, "perpendicular to c": 0.144}}}, "measured": ["Measured on BaSeO4 (Pnma): standard entropy 42 cal/(mol K) (298 K).", "Measured on BaSeO4 (Pnma): standard entropy 42 cal/(mol K), or 29.3 J/(K·mol of atoms) (298 K).", "Measured on BaSeO4 (Pnma): standard entropy 175.73 J/(mol K)."], "structure": {"origin_choice": 2, "cell": {"a": 5.418, "c": 12.989}, "sites": [["Ba", "4a", 0, 0.25, 0.125], ["Se", "4b", 0, 0.25, 0.625], ["O", "16f", 0.0879, 0.0135, 0.6956]], "relaxed_in": "r²SCAN", "starting_structure": "a calculated one from the Open Quantum Materials Database"}, "ground_state": {"method": "r²SCAN", "program": "dft", "energy_above_hull_meV_per_atom": 23, "magnetic_order": "none"}, "notes_on_the_results": {"notes": ["The zone's boundary is listed only where a wave doubles the cell. The softest mode there has 49% of its kinetic energy on Ba, 34% on O and 17% on Se, and moves the atoms mostly perpendicular to c. O moves furthest.", "The remaining notes are on the crystal's structure and ground state.", "The crystal lies 23 meV per atom above another structure of this formula, a measured one (COD 8102886) in space group Pnma."]}, "run_times": {"this_property": ["r²SCAN single point, 11 runs (12 atoms, 72 k-points): 13 to 21 s each on 4 vCPUs (Intel Xeon), summing to 3.6 min.", "r²SCAN single point, 32 runs (24 atoms, 36 k-points): 4 to 22 s each on 16 vCPUs, summing to 6.9 min.", "r²SCAN DFPT permittivity and Born charges with their ground state (12 atoms, 75 k-points, further k-points of its own for the field's response): 4 s on 16 vCPUs (AMD EPYC).", "phonopy, phonon spectrum and thermal properties from given force constants (12 atoms): 5 s on 4 vCPUs (AMD EPYC).", "phonopy, phonon density of states from given force constants (12 atoms): 3 s on 4 vCPUs (AMD EPYC).", "phonopy, phonon dispersion from given force constants (12 atoms): 2 s on 4 vCPUs (AMD EPYC).", "Together these used 2.1 vCPU-hours."]}}